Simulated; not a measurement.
{"formula": "NbSeS", "space_group": "P6_3mc", "property": "a calculation that gave no result", "of": {"calculation": "a fit to the energies of spin orders", "settings": {"transition": "Néel"}}, "method": {"name": "a fit to the energies of spin orders, for the crystal as relaxed in r²SCAN+rVV10", "program": "The DFT code for the ground state"}, "notes": ["The remaining notes are on the crystal's structure and ground state.", "r²SCAN+rVV10 can choose the wrong magnetic order, or give one to a crystal that really has none."], "caution": "The crystal's structure or ground state is in some doubt; see the notes after the results.", "structure": {"cell": {"a": 3.404, "c": 12.483}, "sites": [["Nb", "2a", 0, 0, 0], ["Se", "2b", "1/3", "2/3", 0.1375], ["S", "2b", "1/3", "2/3", 0.8793]], "relaxed_in": "r²SCAN+rVV10", "starting_structure": "a calculated one from the Open Quantum Materials Database"}, "ground_state": {"method": "r²SCAN+rVV10", "program": "dft", "energy_above_hull_meV_per_atom": 10, "magnetic_order": "antiferromagnetic"}, "notes_on_the_results": {"notes": ["Like atoms have unlike moments in this crystal, so its orders don't differ by their spins' directions alone.", "The remaining notes are on the crystal's structure and ground state.", "In its magnetic order, a distortion shifts atoms by up to 0.02 Å, which is averaged out in the structure that is given.", "Calculated moments can open a gap as narrow as this crystal's in one that is really a metal, as r²SCAN's do in TaSe₂, though a real gap may also be wider."]}}